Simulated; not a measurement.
{"series": "Responses to fields and strains: Hf0.5Zr0.5O2 with 1 Ba on cation sites and 1 anion vacancy, in a cell of 32 formula units, as a (001) film", "what_changes": "the strain", "about": "These values are gathered from the members' own records, and the series may have further members that aren't given here. A pair of members is compared in the methods that have both. The methods disagree on it if two put it in opposite orders, each by more than any stated margin, and it's otherwise too close to tell if one is within that margin. Signs are counted likewise. A percentage is null where the mean size is within the margin. Agreement between methods doesn't show that they're right.", "quantities": [{"quantity": "the polar phase's static permittivity normal to the film", "methods_and_checks": ["DFT, for one domain at 0 K, from structures that the learned potential PET-MAD proposed. Each functional has its own relaxations. Against measurements, the static permittivity of stress-free cells in r²SCAN+rVV10 had errors of −31 to +145% (8 values) in HfO2 and its alloys and −11 to +27% (6 values) in ZrO2 and its alloys."], "members": [{"member": "-3%", "r²SCAN+rVV10": 24.6, "r²SCAN": 24.8, "PBEsol": 25.3, "LDA": 24.6}, {"member": "-2%", "r²SCAN+rVV10": 24.3, "r²SCAN": 24.7, "PBEsol": 25.1, "LDA": 24.1}, {"member": "-1%", "r²SCAN+rVV10": 24.4, "r²SCAN": 25.0, "PBEsol": 25.3, "LDA": 24.0}, {"member": "0%", "r²SCAN+rVV10": 24.9, "r²SCAN": 25.7, "PBEsol": 25.8, "LDA": 24.3}, {"member": "1%", "r²SCAN+rVV10": 25.8, "r²SCAN": 26.9, "PBEsol": 26.7, "LDA": 24.9}, {"member": "2%", "r²SCAN+rVV10": 27.2, "r²SCAN": 28.9, "PBEsol": 28.2, "LDA": 25.9}, {"member": "3%", "r²SCAN+rVV10": 30.3, "PBEsol": 31.8, "LDA": 27.5}], "agreement": {"margin": 0.3, "all methods": {"on_each_member's_sign": {"agree": 7, "disagree": 0}, "on_each_pair's_order": {"agree": 14, "disagree": 0, "too_close_to_tell": 7}}, "PBEsol against r²SCAN+rVV10": {"on_each_member's_sign": {"agree": 7, "disagree": 0}, "on_each_pair's_order": {"agree": 17, "disagree": 0, "too_close_to_tell": 4}, "mean_difference": 0.957, "mean_absolute_difference_as_percent_of_the_mean_size": 3.7, "mean_absolute_difference_in_changes_between_members_as_percent_of_their_mean_size": 11.3}, "LDA against r²SCAN+rVV10": {"on_each_member's_sign": {"agree": 7, "disagree": 0}, "on_each_pair's_order": {"agree": 14, "disagree": 0, "too_close_to_tell": 7}, "mean_difference": -0.886, "mean_absolute_difference_as_percent_of_the_mean_size": 3.4, "mean_absolute_difference_in_changes_between_members_as_percent_of_their_mean_size": 44.8}, "r²SCAN against r²SCAN+rVV10": {"on_each_member's_sign": {"agree": 6, "disagree": 0}, "on_each_pair's_order": {"agree": 11, "disagree": 0, "too_close_to_tell": 4}, "mean_difference": 0.8, "mean_absolute_difference_as_percent_of_the_mean_size": 3.2, "mean_absolute_difference_in_changes_between_members_as_percent_of_their_mean_size": 51.6}}}, {"quantity": "the polar phase's e33, in C/m²", "methods_and_checks": ["DFT, for one domain at 0 K, from structures that the learned potential PET-MAD proposed. Each functional has its own relaxations. Signs are for an axis along the polarisation, as counted from the fluorite structure. This quantity wasn't checked against measurements in HfO2 or ZrO2."], "members": [{"member": "-3%", "r²SCAN+rVV10": -0.69, "r²SCAN": -0.43, "PBEsol": -0.62, "LDA": -0.97}, {"member": "-2%", "r²SCAN+rVV10": -0.98, "r²SCAN": -0.75, "PBEsol": -0.91, "LDA": -1.21}, {"member": "-1%", "r²SCAN+rVV10": -1.25, "r²SCAN": -1.05, "PBEsol": -1.17, "LDA": -1.44}, {"member": "0%", "r²SCAN+rVV10": -1.51, "r²SCAN": -1.35, "PBEsol": -1.43, "LDA": -1.65}, {"member": "1%", "r²SCAN+rVV10": -1.8, "r²SCAN": -1.71, "PBEsol": -1.71, "LDA": -1.88}, {"member": "2%", "r²SCAN+rVV10": -2.14, "r²SCAN": -2.23, "PBEsol": -2.06, "LDA": -2.14}, {"member": "3%", "r²SCAN+rVV10": -2.91, "PBEsol": -2.91, "LDA": -2.46}], "agreement": {"margin": 0.015, "all methods": {"on_each_member's_sign": {"agree": 7, "disagree": 0}, "on_each_pair's_order": {"agree": 21, "disagree": 0}}, "PBEsol against r²SCAN+rVV10": {"on_each_member's_sign": {"agree": 7, "disagree": 0}, "on_each_pair's_order": {"agree": 21, "disagree": 0}, "mean_difference": 0.0671, "mean_absolute_difference_as_percent_of_the_mean_size": 4.2, "mean_absolute_difference_in_changes_between_members_as_percent_of_their_mean_size": 3.1}, "LDA against r²SCAN+rVV10": {"on_each_member's_sign": {"agree": 7, "disagree": 0}, "on_each_pair's_order": {"agree": 21, "disagree": 0}, "mean_difference": -0.0671, "mean_absolute_difference_as_percent_of_the_mean_size": 12.1, "mean_absolute_difference_in_changes_between_members_as_percent_of_their_mean_size": 29.0}, "r²SCAN against r²SCAN+rVV10": {"on_each_member's_sign": {"agree": 6, "disagree": 0}, "on_each_pair's_order": {"agree": 15, "disagree": 0}, "mean_difference": 0.142, "mean_absolute_difference_as_percent_of_the_mean_size": 12.3, "mean_absolute_difference_in_changes_between_members_as_percent_of_their_mean_size": 22.2}}}, {"quantity": "the polar phase's d33 with its plane clamped, in pm/V", "methods_and_checks": ["DFT, for one domain at 0 K, from structures that the learned potential PET-MAD proposed. Each functional has its own relaxations. Signs are for an axis along the polarisation, as counted from the fluorite structure. This quantity wasn't checked against measurements in HfO2 or ZrO2."], "members": [{"member": "-3%", "r²SCAN+rVV10": -1.75, "r²SCAN": -1.11, "PBEsol": -1.63, "LDA": -2.45}, {"member": "-2%", "r²SCAN+rVV10": -2.55, "r²SCAN": -1.94, "PBEsol": -2.43, "LDA": -3.14}, {"member": "-1%", "r²SCAN+rVV10": -3.34, "r²SCAN": -2.77, "PBEsol": -3.22, "LDA": -3.85}, {"member": "0%", "r²SCAN+rVV10": -4.17, "r²SCAN": -3.7, "PBEsol": -4.08, "LDA": -4.59}, {"member": "1%", "r²SCAN+rVV10": -5.14, "r²SCAN": -4.86, "PBEsol": -5.09, "LDA": -5.43}, {"member": "2%", "r²SCAN+rVV10": -6.43, "r²SCAN": -6.84, "PBEsol": -6.45, "LDA": -6.45}, {"member": "3%", "note": "Its own record lists a doubt. The polar phase's softest strain has a modulus of 33 GPa in r²SCAN+rVV10, 28 GPa in PBEsol and 56 GPa in LDA, so the constants d that involve it are uncertain.", "r²SCAN+rVV10": -10.42, "PBEsol": -11.39, "LDA": -7.88}], "agreement": {"margin": 0.05, "all methods": {"on_each_member's_sign": {"agree": 7, "disagree": 0}, "on_each_pair's_order": {"agree": 21, "disagree": 0}}, "PBEsol against r²SCAN+rVV10": {"on_each_member's_sign": {"agree": 7, "disagree": 0}, "on_each_pair's_order": {"agree": 21, "disagree": 0}, "mean_difference": -0.07, "mean_absolute_difference_as_percent_of_the_mean_size": 4.4, "mean_absolute_difference_in_changes_between_members_as_percent_of_their_mean_size": 10.2}, "LDA against r²SCAN+rVV10": {"on_each_member's_sign": {"agree": 7, "disagree": 0}, "on_each_pair's_order": {"agree": 21, "disagree": 0}, "mean_difference": 0.00143, "mean_absolute_difference_as_percent_of_the_mean_size": 15.0, "mean_absolute_difference_in_changes_between_members_as_percent_of_their_mean_size": 31.1}, "r²SCAN against r²SCAN+rVV10": {"on_each_member's_sign": {"agree": 6, "disagree": 0}, "on_each_pair's_order": {"agree": 15, "disagree": 0}, "mean_difference": 0.36, "mean_absolute_difference_as_percent_of_the_mean_size": 12.7, "mean_absolute_difference_in_changes_between_members_as_percent_of_their_mean_size": 19.8}}}, {"quantity": "the tetragonal phase's static permittivity normal to the film, with its fourfold axis along the film's normal", "methods_and_checks": ["DFT, for one domain at 0 K, from structures that the learned potential PET-MAD proposed. Each functional has its own relaxations. Against measurements, the static permittivity of stress-free cells in r²SCAN+rVV10 had errors of −31 to +145% (8 values) in HfO2 and its alloys and −11 to +27% (6 values) in ZrO2 and its alloys."], "members": [{"member": "-3%", "note": "In every method the tetragonal cell has distorted with the cell's own period, and only 37 to 44% of the Hf and Zr that could have eight bonds keep them. That can halve its permittivity.", "r²SCAN+rVV10": 19.6, "r²SCAN": 19.8, "PBEsol": 21.0, "LDA": 20.6}, {"member": "-2%", "note": "In every method the tetragonal cell has distorted with the cell's own period, and only 52 to 66% of the Hf and Zr that could have eight bonds keep them. That can halve its permittivity.", "r²SCAN+rVV10": 25.8, "r²SCAN": 24.3, "PBEsol": 26.8, "LDA": 27.2}], "agreement": {"margin": 0.2, "all methods": {"on_each_member's_sign": {"agree": 2, "disagree": 0}, "on_each_pair's_order": {"agree": 1, "disagree": 0}}, "r²SCAN against r²SCAN+rVV10": {"on_each_member's_sign": {"agree": 2, "disagree": 0}, "on_each_pair's_order": {"agree": 1, "disagree": 0}, "mean_difference": -0.65, "mean_absolute_difference_as_percent_of_the_mean_size": 3.7, "mean_absolute_difference_in_changes_between_members_as_percent_of_their_mean_size": 27.4}, "PBEsol against r²SCAN+rVV10": {"on_each_member's_sign": {"agree": 2, "disagree": 0}, "on_each_pair's_order": {"agree": 1, "disagree": 0}, "mean_difference": 1.2, "mean_absolute_difference_as_percent_of_the_mean_size": 5.3, "mean_absolute_difference_in_changes_between_members_as_percent_of_their_mean_size": 6.5}, "LDA against r²SCAN+rVV10": {"on_each_member's_sign": {"agree": 2, "disagree": 0}, "on_each_pair's_order": {"agree": 1, "disagree": 0}, "mean_difference": 1.2, "mean_absolute_difference_as_percent_of_the_mean_size": 5.3, "mean_absolute_difference_in_changes_between_members_as_percent_of_their_mean_size": 6.5}}}, {"quantity": "the monoclinic phase's static permittivity normal to the film, with its long axis (when stress-free) along the film's normal and its twofold axis in the film's plane", "methods_and_checks": ["DFT, for one domain at 0 K, from structures that the learned potential PET-MAD proposed. Each functional has its own relaxations. Against measurements, the static permittivity of stress-free cells in r²SCAN+rVV10 had errors of −31 to +145% (8 values) in HfO2 and its alloys and −11 to +27% (6 values) in ZrO2 and its alloys."], "members": [{"member": "-3%", "r²SCAN+rVV10": 15.9, "r²SCAN": 16.0, "PBEsol": 16.3, "LDA": 15.6}, {"member": "-2%", "r²SCAN+rVV10": 15.8, "r²SCAN": 16.1, "PBEsol": 16.3, "LDA": 15.5}, {"member": "-1%", "r²SCAN+rVV10": 15.9, "r²SCAN": 16.2, "PBEsol": 16.5, "LDA": 15.6}, {"member": "0%", "r²SCAN+rVV10": 16.1, "r²SCAN": 16.5, "PBEsol": 16.7, "LDA": 15.8}, {"member": "1%", "r²SCAN+rVV10": 16.4, "r²SCAN": 17.1, "PBEsol": 17.2, "LDA": 16.1}], "agreement": {"margin": 0.2, "all methods": {"on_each_member's_sign": {"agree": 5, "disagree": 0}, "on_each_pair's_order": {"agree": 5, "disagree": 0, "too_close_to_tell": 5}}, "r²SCAN against r²SCAN+rVV10": {"on_each_member's_sign": {"agree": 5, "disagree": 0}, "on_each_pair's_order": {"agree": 5, "disagree": 0, "too_close_to_tell": 5}, "mean_difference": 0.36, "mean_absolute_difference_as_percent_of_the_mean_size": 2.2, "mean_absolute_difference_in_changes_between_members_as_percent_of_their_mean_size": 92.9}, "PBEsol against r²SCAN+rVV10": {"on_each_member's_sign": {"agree": 5, "disagree": 0}, "on_each_pair's_order": {"agree": 5, "disagree": 0, "too_close_to_tell": 5}, "mean_difference": 0.58, "mean_absolute_difference_as_percent_of_the_mean_size": 3.6, "mean_absolute_difference_in_changes_between_members_as_percent_of_their_mean_size": 64.3}, "LDA against r²SCAN+rVV10": {"on_each_member's_sign": {"agree": 5, "disagree": 0}, "on_each_pair's_order": {"agree": 5, "disagree": 0, "too_close_to_tell": 5}, "mean_difference": -0.3, "mean_absolute_difference_as_percent_of_the_mean_size": 1.9, "mean_absolute_difference_in_changes_between_members_as_percent_of_their_mean_size": 0.0}}}, {"quantity": "the tetragonal phase's static permittivity normal to the film, with its fourfold axis in the film's plane", "methods_and_checks": ["DFT, for one domain at 0 K, from structures that the learned potential PET-MAD proposed. Each functional has its own relaxations. Against measurements, the static permittivity of stress-free cells in r²SCAN+rVV10 had errors of −31 to +145% (8 values) in HfO2 and its alloys and −11 to +27% (6 values) in ZrO2 and its alloys."], "members": [{"member": "-1%", "note": "In every method the tetragonal cell has distorted with the cell's own period, and only 44 to 55% of the Hf and Zr that could have eight bonds keep them. That can halve its permittivity.", "r²SCAN": 30.4, "PBEsol": 34.5, "LDA": 31.7}, {"member": "0%", "note": "In every method the tetragonal cell has distorted with the cell's own period, and only 41 to 55% of the Hf and Zr that could have eight bonds keep them. That can halve its permittivity.", "r²SCAN": 37.4, "PBEsol": 36.8, "LDA": 34.4}, {"member": "1%", "note": "In every method the tetragonal cell has distorted with the cell's own period, and only 29 to 44% of the Hf and Zr that could have eight bonds keep them. That can halve its permittivity.", "r²SCAN": 43.3, "PBEsol": 56.8, "LDA": 38.0}, {"member": "2%", "note": "In every method the tetragonal cell has distorted with the cell's own period, and only 22 to 41% of the Hf and Zr that could have eight bonds keep them. That can halve its permittivity.", "r²SCAN+rVV10": 41.9, "r²SCAN": 42.2, "PBEsol": 46.6, "LDA": 48.2}, {"member": "3%", "note": "In every method the tetragonal cell has distorted with the cell's own period, and only 15 to 26% of the Hf and Zr that could have eight bonds keep them. That can halve its permittivity. The tetragonal phase's ions don't respond linearly to fields of ±1 MV/cm in r²SCAN+rVV10, so its linear values may hold only for much smaller ones.", "r²SCAN+rVV10": 38.6, "r²SCAN": 36.3, "PBEsol": 35.7, "LDA": 36.0}]}, {"quantity": "the monoclinic phase's static permittivity normal to the film, with its long axis (when stress-free) in the film's plane and its twofold axis in the film's plane", "methods_and_checks": ["DFT, for one domain at 0 K, from structures that the learned potential PET-MAD proposed. Each functional has its own relaxations. Against measurements, the static permittivity of stress-free cells in r²SCAN+rVV10 had errors of −31 to +145% (8 values) in HfO2 and its alloys and −11 to +27% (6 values) in ZrO2 and its alloys."], "members": [{"member": "2%", "r²SCAN+rVV10": 20.9, "r²SCAN": 21.4, "PBEsol": 22.1, "LDA": 20.9}, {"member": "3%", "r²SCAN+rVV10": 20.9, "r²SCAN": 21.4, "PBEsol": 22.0, "LDA": 20.9}], "agreement": {"margin": 0.2, "all methods": {"on_each_member's_sign": {"agree": 2, "disagree": 0}, "on_each_pair's_order": {"agree": 0, "disagree": 0, "too_close_to_tell": 1}}, "r²SCAN against r²SCAN+rVV10": {"on_each_member's_sign": {"agree": 2, "disagree": 0}, "on_each_pair's_order": {"agree": 0, "disagree": 0, "too_close_to_tell": 1}, "mean_difference": 0.5, "mean_absolute_difference_as_percent_of_the_mean_size": 2.4, "mean_absolute_difference_in_changes_between_members_as_percent_of_their_mean_size": null}, "PBEsol against r²SCAN+rVV10": {"on_each_member's_sign": {"agree": 2, "disagree": 0}, "on_each_pair's_order": {"agree": 0, "disagree": 0, "too_close_to_tell": 1}, "mean_difference": 1.15, "mean_absolute_difference_as_percent_of_the_mean_size": 5.5, "mean_absolute_difference_in_changes_between_members_as_percent_of_their_mean_size": null}, "LDA against r²SCAN+rVV10": {"on_each_member's_sign": {"agree": 2, "disagree": 0}, "on_each_pair's_order": {"agree": 0, "disagree": 0, "too_close_to_tell": 1}, "mean_difference": 0.0, "mean_absolute_difference_as_percent_of_the_mean_size": 0.0, "mean_absolute_difference_in_changes_between_members_as_percent_of_their_mean_size": null}}}]}